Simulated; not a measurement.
{"formula": "K2Se2S", "space_group": "Cmc2_1", "property": "refractive index and optical absorption", "method": {"name": "r²SCAN+rVV10 by independent particles, moved to HSE06's gap, without excitons, local fields, phonons or spin–orbit coupling", "program": "dft", "known_error": "In our tests on 54 crystals with direct gaps over 1.2 eV, it missed the refractive index measured below the gap by 3% on average, while Abbe numbers were about a quarter too high, and absorption near the edge was often only half the measured."}, "notes": ["Local fields, which are strong in a molecule or a molecular ion, would lower the index most along its bonds, and can halve the birefringence.", "The onsets share the error of HSE06's gap. In our tests on 150 semiconductors to which it gave 1 to 4 eV, HSE06 missed the measured gap by 0.3 eV on average, and was up to about 1 eV too narrow in ionic ones.", "Coordinates of k are in the reciprocal axes of the conventional cell.", "The remaining notes are on the crystal's structure and ground state.", "The gap in r²SCAN+rVV10 is typically 20 to 30% too narrow, by our tests."], "caution": "Some of these results are doubtful; see the notes after them.", "values": {"refractive_index_at_long_wavelengths": 2.18, "electronic_permittivity": 4.73, "refractive_index_at_589_nm": 2.54, "refractive_index_at_589_nm_by_polarisation": {"along a": 3.01, "along b": 2.02, "along c": 2.52}, "birefringence_at_long_wavelengths": 0.569, "birefringence_at_589_nm": 0.985, "abbe_number": null, "onset_of_direct_absorption_at_1_per_μm_eV": 2.07, "onset_above_band_gap_eV": 0.27, "onset_of_direct_absorption_at_10_per_μm_eV": 2.39, "direct_absorption_at_589_nm_per_μm": 1.3, "efficiency_of_an_ideal_solar_cell_0.5_μm_thick_by_direct_absorption_percent": 18.0}, "structure": {"cell": {"a": 7.526, "b": 10.462, "c": 7.421}, "sites": [["K", "4a", 0, 0.091, 0], ["K", "4a", 0, 0.3985, 0.246], ["Se", "8b", 0.2396, 0.3442, 0.8608], ["S", "4a", 0, 0.304, 0.6876]], "relaxed_in": "r²SCAN+rVV10", "starting_structure": "a calculated one, made by putting other elements into a structure from the Materials Project or the Crystallography Open Database and relaxing it with the learned potential PET-OMat"}, "ground_state": {"method": "r²SCAN+rVV10", "program": "dft", "energy_above_hull_meV_per_atom": 32, "magnetic_order": "none"}, "notes_on_the_results": {"notes": ["Every transition is moved up by 0.69 eV, which makes the least direct gap 2.02 eV, as in HSE06. The band gap in HSE06 is 1.80 eV, and without phonons nothing is absorbed between the two.", "The transition across r²SCAN+rVV10's least direct gap, at the zone-boundary point k = (0, 1, 0), is weak: its Kane energy 2|p|²/m is 0.19 eV, as a mean over polarisations (0.00 along a, 0.00 along b and 0.56 along c). The first transition at that point whose mean Kane energy is 1 eV or more lies 2.25 eV higher.", "Some polarisation reaches 1 per μm at 2.02 eV, and at 2.30 eV all of them do, a spread of 0.28 eV. By axis, it is first reached at 2.14 eV along a, 2.30 eV along b and 2.02 eV along c.", "Up to 9 eV, the mean ε₂, smoothed by 0.1 eV, has peaks of 4.3 at 4.3 eV, 2.3 at 5.5 eV, 6.6 at 6.8 eV and 6.5 at 7.5 eV.", "Light of 589 nm lies above the direct gap, so the index there is the real part of a complex one, which we haven't tested and which can change fast with the wavelength. The mean index rises by 0.0746 from 656 to 486 nm, for an Abbe number of 20.8, which doesn't count, since the crystal absorbs at or near those wavelengths.", "Sunlight (AM1.5G) offers 19.7 mA/cm² above the band gap of 1.80 eV, of which a film 500 nm thick on a mirror, with no reflection at its front, absorbs 13.2 by direct transitions. With only the radiative loss of a perfect absorber with that gap, a film's efficiency would be 18.0%."]}, "run_times": {"this_property": ["HSE06 single point (10 atoms, 64 k-points): 21 s on 16 vCPUs (Intel Xeon).", "r²SCAN+rVV10 single point with independent-particle optics (10 atoms, 60 k-points, 30-point k-mesh for the optics, 108 bands, k·p interpolation between the k-points): 80 s on 4 vCPUs (Intel Xeon).", "r²SCAN+rVV10 single point with independent-particle optics (10 atoms, 60 k-points, 1 k-point for the optics, 17 empty bands): 44 s on 4 vCPUs (Intel Xeon).", "Together these used 14 vCPU-minutes."]}}